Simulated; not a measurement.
{"formula": "TaP4S5Cl5", "space_group": "P-1", "property": "refractive index and optical absorption", "method": {"name": "r²SCAN+rVV10 by independent particles, moved to HSE06's gap, without excitons, local fields, phonons or spin–orbit coupling", "program": "dft", "known_error": "In our tests on three crystals of molecules or rare-gas atoms the refractive index was 6 to 9% too high, partly because their relaxed cells are denser than the measured ones."}, "notes": ["The onsets rest on HSE06's gap, which is too narrow in such crystals, and leave out excitons, which lower a real edge and so take back much of that error, or reverse it. In our two tests, that gap lay 0.3 and 0.4 eV above the measured edge of absorption.", "Coordinates of k are in the reciprocal axes of the conventional cell.", "The remaining notes are on the crystal's structure and ground state.", "In a crystal of molecules, the gap in r²SCAN+rVV10 was typically 35 to 45% narrower than by G₀W₀ in our tests."], "caution": "The crystal's structure or ground state is in some doubt; see the notes after the results.", "structure": {"cell": {"a": 6.439, "b": 10.071, "c": 12.703, "alpha": 97.32, "beta": 103.46, "gamma": 107.7}, "sites": [["Ta", "2i", 0.1161, 0.2389, 0.3505], ["P", "2i", 0.2527, 0.1837, 0.9103], ["P", "2i", 0.3812, 0.6844, -0.0102], ["P", "2i", 0.4257, 0.0806, 0.8088], ["P", "2i", 0.4571, 0.3962, 0.7564], ["S", "2i", 0.1613, 0.3166, 0.8121], ["S", "2i", 0.2936, 0.5294, 0.0864], ["S", "2i", 0.289, 0.8625, 0.054], ["S", "2i", 0.3306, 0.8728, 0.7462], ["S", "2i", 0.4877, 0.1994, 0.6889], ["Cl", "2i", 0.022, 0.2817, 0.5137], ["Cl", "2i", 0.0403, 0.4426, 0.3075], ["Cl", "2i", 0.1124, 0.0133, 0.3717], ["Cl", "2i", 0.1517, 0.1883, 0.1697], ["Cl", "2i", 0.4984, 0.3459, 0.4289]], "relaxed_in": "r²SCAN+rVV10", "starting_structure": "a calculated one from the Materials Project"}, "values": {"refractive_index_at_long_wavelengths": 2.24, "electronic_permittivity": 5.02, "refractive_index_at_589_nm": 2.36, "refractive_index_at_589_nm_by_polarisation": {"at 16° from a": 2.25, "at 26° from c": 2.36, "at 12° from b": 2.47}, "birefringence_at_long_wavelengths": 0.176, "birefringence_at_589_nm": 0.213, "abbe_number": 12, "onset_of_direct_absorption_at_1_per_μm_eV": 2.94, "onset_above_band_gap_eV": 0.05, "onset_of_direct_absorption_at_10_per_μm_eV": 3.73, "direct_absorption_at_589_nm_per_μm": 0, "efficiency_of_an_ideal_solar_cell_0.5_μm_thick_by_direct_absorption_percent": 5.4}, "ground_state": {"method": "r²SCAN+rVV10", "program": "dft", "energy_above_hull_meV_per_atom": 0, "magnetic_order": "none"}, "notes_on_the_results": {"notes": ["Every transition is moved up by 0.70 eV, which makes the least direct gap 2.88 eV, as in HSE06. That is also its band gap.", "The transition across r²SCAN+rVV10's least direct gap, at the zone-boundary point k = (−0.5, 0.5, 0.5), is weak: its Kane energy 2|p|²/m is 0.13 eV, as a mean over polarisations. The first transition at that point whose mean Kane energy is 1 eV or more lies 1.38 eV higher.", "Some polarisation reaches 1 per μm at 2.89 eV, and at 3.06 eV all of them do, a spread of 0.17 eV. The first polarisation lies at 35° from c and the last at 30° from a, 78° apart.", "Up to 10 eV, the mean ε₂, smoothed by 0.1 eV, has peaks of 6.1 at 4.8 eV, 6.0 at 6.0 eV, 5.4 at 7.4 eV and 5.7 at 9.3 eV.", "Sunlight (AM1.5G) offers 2.5 mA/cm² above the band gap of 2.88 eV, of which a film 500 nm thick on a mirror, with no reflection at its front, absorbs 2.3. With only the radiative loss of a perfect absorber with that gap, a film's efficiency would be 5.4%.", "The remaining notes are on the crystal's structure and ground state.", "Learned potentials relaxed some other structures of this formula and put them higher, and DFT didn't calculate them, so one may still be lower."]}, "run_times": {"this_property": ["HSE06 single point with band energies (30 atoms, 12 k-points, bands at 5 k-points): 29 s on 32 vCPUs (AMD EPYC).", "r²SCAN+rVV10 single point with independent-particle optics (30 atoms, 24 k-points, 12-point k-mesh for the optics, 244 bands, k·p interpolation between the k-points): 64 s on 16 vCPUs (AMD EPYC).", "r²SCAN+rVV10 single point with independent-particle optics (30 atoms, 24 k-points, 1 k-point for the optics, 62 empty bands): 33 s on 16 vCPUs (AMD EPYC).", "Together these used 41 vCPU-minutes."]}}